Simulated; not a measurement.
{"formula": "PbCu2F6", "space_group": "C2/m", "property": "relaxed structure and formation energy", "method": {"name": "r²SCAN", "program": "dft", "known_error": "On oxides and halides in our tests, it missed measured formation enthalpies by 0.07 eV per atom and volumes by 1% on average. Its competing phases and elements may have used any of our builds. Put on one zero, their energies agreed within 0.13 meV per atom in nine of ten, but about one magnetic run in fifty ended in another state."}, "notes": ["A learned potential took the relaxation's first steps, and DFT finished it. No distortion of lower symmetry was looked for, except any that an order of spins or orbitals brings, so the crystal may be unstable against one.", "The values with spin–orbit coupling rest on a further run, with no atom moved and the spins started along c. All the others leave it out. In our tests on four compounds of Pb, formation energies lay 0.12 eV per atom below measured enthalpies on average without the coupling, and 0.03 below with it.", "The hull is built from a list of measured and predicted phases of these elements, in the same method. Most of those were relaxed by a learned potential and then loosely by DFT, which in a few left the potential's cell as it was.", "In our tests the cohesive energies of 22 transition metals missed by 0.4 eV per atom on average, and a compound carries its elements' errors in proportion.", "Without spin–orbit coupling, which lowers free atoms of Tl, Pb, Bi and Po, the cohesive energy is too high.", "A label such as F1 counts that element's sites, in the structure's order.", "The formation energy is relative to fcc Pb, fcc Cu and F₂ molecules.", "Its gap is called direct or indirect in the zone of the magnetic cell, which is twice as large as the crystal's primitive cell and folds its bands.", "r²SCAN can choose the wrong magnetic order, or give one to a crystal that really has none."], "caution": "Some of these results are doubtful; see the notes after them.", "values": {"formation_energy_eV_per_atom": -2.052, "energy_above_hull_meV_per_atom": 31, "cohesive_energy_eV_per_atom": 3.82, "band_gap_eV": 1.44, "gap_is_direct": false, "least_direct_gap_eV": 1.48, "density_g_per_cm3": 5.68, "volume_Å3_per_atom": 14.56, "magnetic_order": "antiferromagnetic", "kind_of_order_is_decided_in_this_method": true, "net_moment_μB_per_formula_unit": 0.0, "formation_energy_with_spin_orbit_eV_per_atom": -2.009, "band_gap_with_spin_orbit_eV": 1.41, "dimensions_of_bonding": 3, "is_polar": false, "nearest_neighbours_Å": {"Cu–F": 1.89, "Pb–F": 2.45}, "neighbours": {"Pb": "6 F (4 at 2.45 and 2 at 2.52 Å) [PbF₆ octahedron, angles 84 to 96°]", "Cu": "6 F (2 at 1.89, 2 at 1.95 and 2 at 2.31 Å) [CuF₆ octahedron, uneven bonds, angles 81 to 95°]", "F1": "2 Cu at 1.95 Å (99° apart) and 1 Pb at 2.52 Å", "F2": "2 Cu at 1.89 and 2.31 Å and 1 Pb at 2.45 Å"}, "shortest_distances_of_other_pairs_Å": {"Cu–Cu": 2.97, "Pb–Cu": 3.92}, "lowest_mixture_of_other_formulas": [{"formula": "CuF2", "space_group": "P2_1/c", "share_of_atoms": 0.5, "formation_energy_eV_per_atom": -1.833, "structure_is_from": "the Materials Project"}, {"formula": "Pb2CuF6", "space_group": "P2_1/c", "share_of_atoms": 0.5, "formation_energy_eV_per_atom": -2.333, "structure_is_from": "our own calculations"}], "energy_above_that_mixture_meV_per_atom": 31}, "structure": {"cell": {"a": 5.692, "b": 8.813, "c": 5.241, "beta": 94.43}, "sites": [["Pb", "2a", 0, 0, 0], ["Cu", "4h", 0, 0.3315, 0.5], ["F", "4i", 0.3714, 0, 0.2939], ["F", "8j", 0.1612, 0.1867, 0.7146]], "relaxed_in": "r²SCAN", "before_relaxation": {"source": "a calculated one from the Alexandria database", "space_group": "P-31m", "cell": {"a": 5.442, "c": 5.165}, "sites": [["Pb", "1a", 0, 0, 0], ["Cu", "2d", "1/3", "2/3", 0.5], ["F", "6k", 0.3669, 0, 0.2884]]}}, "notes_on_the_results": {"notes": ["The crystal's relaxation began in space group P-31m with 9 atoms in the primitive cell, and didn't keep that symmetry.", "Through its 6 F, Pb shares corners with 12 Cu. Through its 6 F, Cu shares edges with 3 Cu, and corners with 6 Pb.", "Another structure of this formula, one from Alexandria in space group C2/m too but with its atoms arranged differently, lies 13 meV per atom above the crystal.", "Against the structure on which the magnetic orders were first compared, the lowest one's relaxation strains the crystal by up to 8.2% and shifts atoms by up to 0.13 Å.", "Without a U, the gap in r²SCAN of a compound with moments on an open d shell can be several times too narrow."]}, "run_times": {"relaxation_and_ground_state": ["The learned potential PET-MAD, first guess at the structure, which DFT may not use (9 atoms): 9 s on 4 vCPUs (AMD EPYC).", "r²SCAN single point, 10 runs: from 7 s (9 atoms, 150 k-points, light settings) to 24 s (9 atoms, 5×5×5 k-mesh, spin-polarised, light settings) on 4 vCPUs (Intel Xeon), summing to 2.5 min.", "r²SCAN single point, 12 runs (spin-polarised): from 4 s (9 atoms, 288 k-points) to 40 s (18 atoms, 150 k-points) on 16 vCPUs, summing to 2.5 min.", "r²SCAN relaxation, 6 runs (spin-polarised): from 6 s (18 atoms, 36 k-points, 5 steps) to 26 s (18 atoms, 72 k-points, 9 steps) on 16 vCPUs, summing to 74 s.", "r²SCAN single point, 2 runs (spin-polarised, light settings): 18 s (18 atoms, 75 k-points) and 46 s (9 atoms, 150 k-points) on 4 vCPUs (Intel Xeon).", "r²SCAN single point with band energies, 3 runs (18 atoms, spin-polarised): from 8 s (24 k-points, bands at 15 k-points) to 20 s (150 k-points, bands at 95 k-points) on 16 vCPUs (Intel Xeon), summing to 46 s.", "r²SCAN+SOC single point with band energies (18 atoms, 24 k-points, bands at 15 k-points): 23 s on 16 vCPUs (Intel Xeon).", "Together these used 93 vCPU-minutes."]}}